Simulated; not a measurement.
{"film": "TiSi2", "face": "C49-TiSi₂(021)", "precursor": "Ti(C6H6)2", "co_reactants": ["SiH3CH3"], "abbreviations": {"C6H6": "benzene, C6H6"}, "about": "A calculated cycle of thermal atomic layer deposition (ALD), in growth on one face of the film itself, so it says nothing of nucleation on another material. Its values are calculated, and use a measurement only where they say so. The precursor and the process may never have been tried, and volatility wasn't calculated. * marks an adsorbed species, (g) a gas and (s) a solid. Formulas show which atoms are joined, and no multiple bonds.", "caveat": "In rev-vdW-DF2's tests of this slab with Cl, CO and an adatom, a finer k-mesh than the energies' moved an energy of adsorption by up to 0.010 eV (0.7%), a wider cell (where the site was the same) by 0.01 eV (0.8%), and more held layers by 0.04 eV (3.3%), where the percentages are of those energies' mean size. By rev-vdW-DF2's static energies this ending would take up more Si even at the film's Si-poor limit, so a lone fragment here binds to a face that would probably be partly covered. The solid TiSi2 of a cycle's reactions is the usual form, against which this one's static energy is -0.015 eV an atom in rev-vdW-DF2. The film is taken to be this form of the crystal, though it may grow in another, or be amorphous.", "series": ["Thermal ALD on C49-TiSi₂(021) with SiH3CH3, in which the metal's precursor changes", "Thermal ALD on C49-TiSi₂(021) from Ti(C6H6)2, in which the co-reactant changes", "Thermal ALD from Ti(C6H6)2 and SiH3CH3, in which the film or its face changes"], "conditions": "Ti(C6H6)2 at 10 Pa for 2 s, then SiH3CH3 at 100 Pa for 10 s, each followed by 5 s in vacuum.", "method": {"slab": "The slab was cut from the crystal at rev-vdW-DF2's lattice (a = 3.537, b = 13.585, c = 3.572 Å), and is 8.6 Å thick, with its lowest 56% of atoms held and Si outermost. In rev-vdW-DF2 it had the lowest surface energy, by only 0.1%, of 34 endings of 9 low-index faces that aren't polar, each in its smallest cell, at chemical potentials midway between those of the film's equilibria with its two neighbouring solids.", "dft": "Plane-wave PAW DFT in our DFT code. Each adsorbed fragment and each step was calculated alone on a slab about 11 to 14 Å wide. Learned potentials proposed poses and paths, and rev-vdW-DF2 gave the structures and the adsorbates' harmonic vibrations. r²SCAN+rVV10, optB88-vdW and RPBE are single points on those. optB88-vdW is close kin to rev-vdW-DF2, so their agreement shows little. RPBE has no dispersion, and can leave a molecule unbound on those structures, which acts as a false barrier to its landing, so its kinetics means little for bulky precursors.", "network": "The steps were listed by rule: the loss of each ligand, the scissions of small fragments, chosen transfers of H and of ligands, and the ways to volatile products. A step outside that list may be faster. A metal complex or silane that any of our cycles doses is taken only in the pose in which it lands, even where a step makes it on the face. Some have a form that is lower by 0.2 to about 2 eV, so such a step can be far too slow. A larger ligand breaks down only by the one or two routes that a rough search with the learned potential PET-MAD found easiest, and takes H in one order. That choice matters: for one Ru precursor, adding other cycles' carbon fragments cut the growth 7 to 600 times, and the precursor's own deposition thousands of times.", "rates": "Harmonic transition-state theory, on the adsorbates' own modes less a saddle's lowest, with those under 50 cm⁻¹ raised to that, and ideal gases with their full entropy. There's no tunnelling, and equivalent paths count once. Diffusion and a molecule's landing in its adsorbed state are assumed to have no barrier. An atom joins or leaves a solid, with no barrier, as a bare adatom. On a flat face a lone one usually lies well above the solid, so the last ligand may leave more easily at a real step or island. A metal atom can also do so with one of the face's O, as at a kink, and in a further run with one halogen. Either can give etching, which may or may not be real. Where DFT's layers of a compound film's own elements, or of Al or Zn, gather into islands, atoms also pass straight between those and the solids, which can speed etching as well as growth, though a step's values are a lone adatom's. Other atoms first have to leave theirs.", "simulation": "Our own mean-field rate equations, with 15 sites a nm² and nothing fitted to measurements, ran from the clean face for up to 100 cycles. Residues can go on building up for thousands, so even a growth that isn't marked as still changing may later fall, or stop. By-products never return, one with a metal, Si or B but no C or H leaves no faster than its vapour pressure in that functional allows (where it isn't also a reactant, and the calculated solids and 100 Pa of O2 can make it up; RPBE's is often many powers of ten above the others', and can give false etching), and the face keeps its structure. In a cycle, residues stay on top and block the face, and a solid that their chemical potentials favour is only noted. The precursor was also run by itself, on the steps that all its cycles on this face share, and once more with its metal's carbides, nitrides, oxides and phosphides free to grow and one atomic layer of the film within reach. Any carbon of its own can also become graphite, with no barrier, in a third such run, and in no other. In those three its own O, and its N except on a nitride, are crowded as its other fragments are. No other solid has a surface of its own, so the model can miss the growth of an oxide that ends a real window. The cycles ended sooner only where they repeated exactly, or were very slow to integrate. Any others are marked as still changing if their deposit varied by over 5% plus 0.005 atoms a nm² in the last 30, unless they swing. A swing's mean can depend on the time steps. The metal and each calculated compound of the film's two elements can grow, with no barrier to nucleation or to mixing, though a bare metal atom reaches a compound only through its pure solid, and one atomic layer of the earlier film can react in each cycle, or in the whole of a reactant's run by itself. Many windows rest on that depth. Si or B that nothing takes up stays adsorbed, so its dose limits itself by assumption. Bare foreign adatoms that are under 1e-20 a site name no solid, unless the face also holds islands of them, or bare carbon chains.", "crowding": "A fragment's binding weakens as in DFT's layers of it, or of one with the same two or more atoms other than H, and steeply beyond the densest, which a small cell can make too sharp for a large ligand. Any other, and NH3, is raised by the layer's spreading pressure times its van der Waals footprint, and if it's volatile by at most its binding. Any attraction in DFT's layers is left out, unless single atoms gather into islands. A gas with a calculated vapour pressure counts as volatile above 1e-4 Pa, a sharp switch that can itself start or stop the growth. Only this cycle's own layers lend their curves, so another cycle on this face may crowd the same fragment differently. A molecule that may lie on top of the layer takes almost no room, so one that evaporates slowly can pile up past a layer. A metal complex's saddle is raised as its reactants are, and any other by the mean of its two sides. There are no hydrogen bonds between unlike species, so NH3 and H2O are hindered too much. In 5678 of our rev-vdW-DF2 calculations of a fragment or a saddle in a layer of another, made after this rule was chosen, the mean rise was 0.52 eV, and 0.80 eV by this rule, whose mean error was 0.50 eV (77% of the rises' mean size). 40% of those layers were of O, CO, Cl or F, and 75% on pure metals. A full layer can jam, since a step's products need their whole size in it, which can give a false lack of growth. Growth can be very sensitive to those sizes: making one residue 7% smaller cut one cycle's a hundredfold, and giving fragments that differ only in H their own sizes, in place of one, moved some onsets by over 200 K, in several functionals alike. The model also assumes that H crowds only H, that bare metal atoms crowd only each other, that a co-reactant's own O, N, halogen, Si, B, Al or Zn species crowd only each other (but for O beside a halide or oxide precursor), and that all the rest crowd each other. In DFT's layers those groups do crowd each other. The assumption stands in for a real layer's defects and for reactions on top of it, so the groups' amounts can add up to more than a real face holds. One further run has a single group. Where a layer was calculated in two cells, and its lone fragment binds more strongly in the wider one than in the narrower, that gain is left out, as is any smaller repulsion."}, "checks_against_measurements": ["This model missed our pass mark against published processes (70% of each outcome right, and temperatures within 50 K, better than guessing their median and 75% in order). So did an earlier version, whose cases guided its changes. It ran at its own doses, on flat faces, and is fitted to no case, but wasn't built blind to any. Growth counted, self-limited or not, at any temperature that the paper tried, unless one foreign solid stayed favoured. The figures are rev-vdW-DF2's. Its new cases are too few for a pass. Of 6 processes that grew the metal, it grew it in 3, but all of those are just old cases with one more dose. In 6 that grew an oxide or a nitride, it grew no metal, but nothing else either. For 7 precursors, its temperatures of decomposition were a mean 219 K from the published ones (42% of the absolute temperature; +162 K with its sign), or 120 K (23%; +40 K) if their carbon can become graphite, against 85 K for guessing their median. Many of the published ones are only upper bounds, and one is disputed. On the old cases, which are no test of the changes, it grew the metal in 19 of the 24 that did (RPBE in 4, and rev-vdW-DF2 in 2 if every adsorbate crowds every other), and wrongly in 3 of the 11 that didn't. It was off by 78 K (16%; +58 K) in 18 lowest reported temperatures of growth, against 47 K for guessing, and by 267 K (50%; +255 K) in 8 of decomposition, or 126 K (24%; +37 K) with graphite, against 86 K. Temperatures outside 50 to 650 °C count as those ends, and without graphite 9 of the 15 precursors didn't decompose below 650 °C. Most of the processes that grew the metal burn the ligands of Ru, Rh or Ir, and none confirms the model's growth from a chloride, or of a silicide or an aluminide.", "The model also missed our pass mark on published processes for Co, Cu, Ni, Pt, W and four nitrides, with no silicide or aluminide among them. They were listed beforehand, but the model was then changed after runs on closely related cycles, and a few weren't calculated. In rev-vdW-DF2 it grew the metal in 13 of 15 that did (7 if every adsorbate crowds every other, and 4 in RPBE), though two of those were only a Cu precursor's own decomposition. The count stayed at 13 until more of nitrogen's steps were added, which made it 14, but that came after these results had been seen, so the gain is no test. It grew the metal in just 2 of 12 more that had been set aside as poorer tests. It grew a conducting nitride in 2 of 10 that did, and only from 450 °C. Of 28 that gave an oxide, another nitride or nothing, it wrongly grew the conductor in 11 (4 with that crowding), and nothing in 14. With O₂ or O₃ as the only co-reactant, all 12 processes of Co, Cu, Ni and W really gave oxides, but it gave the metal in 7. It was off by a mean 122 K (23% of the absolute temperature; +89 K with its sign) in 11 lowest reported temperatures of growth, most of all on the nitrides, against 79 K for guessing their median. In 11 temperatures of decomposition, many only bounds and none on Cu or Ni, it was off by 264 K (51%; +264 K), or 135 K (26%; +84 K) with graphite, against 66 K. Those figures count as 650 °C the 2 that didn't grow below that, and the 7 that didn't decompose (1 with graphite).", "Against the tabulated enthalpies of 26 whole reactions of 12 precursors (halides, carbonyls and RuO₄), for each molecule of precursor, the mean absolute error was 1.57 eV (47% of the mean size) in rev-vdW-DF2, 1.59 (47%) in r²SCAN+rVV10, 1.94 (57%) in optB88-vdW and 1.76 (52%) in RPBE. Every one was too far uphill in every method, so the methods' spread doesn't show this error. VASP repeated three of them in all but RPBE, and was a further 0.05 to 0.36 eV uphill (2% to 13% of the error). In rev-vdW-DF2, 93 differences between them of over 0.3 eV (5.1 on average) were 15% off, and 95% had the right sign. So rev-vdW-DF2 missed our pass mark (0.5 eV and 15%). For 3 that burn two precursors' ligands, the mean absolute error was 5.53 eV (8.9% of the mean size) in rev-vdW-DF2, 4.46 (7.1%) in r²SCAN+rVV10, 5.67 (9.1%) in optB88-vdW and 4.88 (7.8%) in RPBE. So rev-vdW-DF2 missed our pass mark (the same).", "Against 15 barriers of small molecules on Ru, Rh, Ir and NiAl, derived from measurements (three are those of functionals that match molecular beams, one of them RPBE), the mean absolute error was 0.41 eV (46% of the mean size) in rev-vdW-DF2, 0.50 (55%) in r²SCAN+rVV10, 0.35 (39%) in optB88-vdW and 0.16 (18%) in RPBE. On average rev-vdW-DF2 put the 7 from the gas 0.56 eV (77%) too low, the 5 splittings on the surface 0.29 eV (31%) too low and the 3 recombinations 0.28 eV (22%) too high. In rev-vdW-DF2, 29 differences between them of over 0.2 eV (0.87 on average) were 58% off, and 86% had the right sign. So rev-vdW-DF2 missed our pass mark (0.2 eV and 25%, with differences under 50% off and 85% right in sign). RPBE met it. Trends between faces are barely tested. No measured case had a halogen, a precursor or a large ligand, or was on Mo or a silicide.", "Against 9 binding energies of H, O and small molecules on Ru, Rh and Ir, derived from measurements, the mean absolute error was 0.33 eV (29% of the mean size) in rev-vdW-DF2, 0.49 (43%) in r²SCAN+rVV10, 0.33 (29%) in optB88-vdW and 0.29 (25%) in RPBE. In rev-vdW-DF2, all of them were too strong. RPBE's error is mostly that of NH₃ and two alkanes, which it binds too weakly or not at all. In rev-vdW-DF2, 7 differences between them of over 0.2 eV (0.61 on average) were 25% off, and 100% had the right sign. So rev-vdW-DF2 missed our pass mark (0.2 eV and 25%, with differences under 50% off and 85% right in sign). Trends between faces are barely tested. No measured case had a halogen, a precursor or a large ligand, or was on Mo or a compound."], "this_network": {"fragments": 60, "steps": {"with a saddle": 73, "with an estimated top": 2}, "layers": 11}, "how_steps_are_given": "Each functional's list is the reaction energy and the barrier (electronic, in eV), and log10 of the rate constant per second at 200, 300 and 400 °C. All are for the bare face, and count from reactants that lie apart, so crowding changes them. A rate is the constant times each reactant's coverage, and a landing's is for one site at its dose's pressure. The bonds and the prefactor are rev-vdW-DF2's, and the prefactor goes with the electronic barrier at 300 °C. The lists of fastest steps rank only scissions, chosen transfers and desorption, and not additions or most other reverse steps, which may be faster.", "cycle": {"simulation": "rev-vdW-DF2's at 575 °C", "outcome": "self-limited growth, with solid C favoured", "its last cycle's balance for each Ti atom, to two figures, without traces but with side reactions, which an endless supply of gas can make huge": "Ti(C6H6)2(g) + 2 SiH3CH3(g) → TiSi2(s) + 1.1 C6H6(g) + 3.8 C2H2(g) + 5 H2(g)", "route": "One closed route along that cycle's net flows, for one unit of TiSi2. Others run beside it, so its net reaction needn't be the balance.", "net": {"reaction": "Ti(C6H6)2(g) + 2 SiH3CH3(g) → TiSi2(s) + C6H6(g) + 4 C2H2(g) + 5 H2(g)", "electronic energy, and free energy at 200, 300 and 400 °C with each gas at 1 bar, in eV": {"rev-vdW-DF2": [9.2, 3.91, 2.97, 2.02], "r²SCAN+rVV10": [10.04, 4.75, 3.81, 2.86], "optB88-vdW": [9.31, 4.02, 3.08, 2.12], "RPBE": [8.49, 3.2, 2.26, 1.3]}, "agreement": "The functionals agree on the sign at 300 °C, where they differ by up to 1.55 eV, or 51% of its mean size.", "by_other_methods": {"about": "Enthalpy at 298 K, partly from measurement. The gases and the solid's free atoms are in each method, in Gaussians, with rev-vdW-DF2's vibrations. The atoms condense by their elements' measured enthalpies of sublimation (CRC Handbook, 2000), and a compound forms from its elements in rev-vdW-DF2. It has no spin–orbit coupling, whose lowering of a heavy atom would put deposition further downhill. No rate or simulation uses it. Against the tabulated enthalpies of 12 reductions of gaseous halides and oxides by H₂, the mean absolute error was 0.46 eV (20% of the mean size) in ωB97M-V, 0.55 (23%) in ωB97M(2) and 0.35 (15%) in CCSD(T). So ωB97M-V missed our pass mark (0.5 eV and 15%). On the 26 reactions by which the slabs' methods were checked, the mean absolute error was 0.72 eV (21% of the mean size) in ωB97M-V, 0.85 (25%) in ωB97M(2) and 0.32 (9.4%) in CCSD(T). On the 3 that burn ligands, the mean absolute error was 1.68 eV (2.7% of the mean size) in ωB97M-V, 1.68 (2.7%) in ωB97M(2) and 0.32 (2.1%) in CCSD(T) (on the 1 that gave a value). No scored case had Rh or Ir.", "enthalpy_at_25_°C_eV": {"CCSD(T)": 7.77, "ωB97M-V": 7.45, "ωB97M(2)": 8.04}}}, "doses": [{"dose": "Ti(C6H6)2", "sum": "Ti(C6H6)2(g) + 2 Si* → TiSi2(s) + C6H6(g) + C2H2(g) + CHCC* + 3/2 H2(g) + C*", "steps": [{"step": "Ti(C6H6)2(g) → Ti(C6H6)2*", "rev-vdW-DF2": [-0.89, 0.0, 3.8, 3.7, 3.7], "r²SCAN+rVV10": [-0.98, 0.0, 3.8, 3.7, 3.7], "optB88-vdW": [-1.01, 0.0, 3.8, 3.7, 3.7], "RPBE": [0.12, 0.12, -2.5, -1.9, -1.5]}, {"step": "Ti(C6H6)2* → Ti(C6H6)* + C6H6*", "note": "Its top isn't a converged saddle, but is held where a learned potential's was.", "rev-vdW-DF2": [-2.13, 0.21, 10.3, 10.7, 10.9], "r²SCAN+rVV10": [-2.24, 0.14, 11.1, 11.3, 11.5], "optB88-vdW": [-2.12, 0.21, 10.3, 10.7, 11.0], "RPBE": [-1.99, 0.31, 9.2, 9.8, 10.2], "log10_prefactor": 12.5}, {"step": "Ti(C6H6)* → Ti(cyclo[CCHCHCHCHCH])* + H*", "rev-vdW-DF2": [0.39, 2.0, -6.8, -3.5, -1.1], "r²SCAN+rVV10": [0.36, 2.1, -7.9, -4.3, -1.8], "optB88-vdW": [0.42, 2.09, -7.8, -4.2, -1.7], "RPBE": [0.51, 2.14, -8.3, -4.7, -2.1], "bonds_at_the_saddle": "C–H 1.62 Å", "log10_prefactor": 14.1}, {"step": "Ti(cyclo[CCHCHCHCHCH])* → Ti* + cyclo[CCHCHCHCHCH]*", "rev-vdW-DF2": [0.94, -8.2, -4.5, -1.8], "r²SCAN+rVV10": [0.95, 2.14, -9.3, -5.4, -2.6], "optB88-vdW": [0.86, 1.95, -7.3, -3.7, -1.2], "RPBE": [0.76, 2.07, -8.5, -4.7, -2.0], "bonds_at_the_saddle": "Ti–C 2.40 Å", "log10_prefactor": 13.5}, {"step": "C6H6* → C6H6(g)", "rev-vdW-DF2": [0.49, 0.49, 10.6, 11.3, 11.8], "r²SCAN+rVV10": [0.51, 0.51, 10.4, 11.1, 11.6], "optB88-vdW": [0.58, 0.58, 9.6, 10.5, 11.1], "RPBE": [-0.18, 0.0, 13.0, 13.1, 13.1], "log10_prefactor": 15.6}, {"step": "cyclo[CCHCHCHCHCH]* → CHCHCHCHCHC*", "rev-vdW-DF2": [0.36, 1.13, 1.0, 2.9, 4.2], "r²SCAN+rVV10": [0.25, 1.21, 0.2, 2.2, 3.7], "optB88-vdW": [0.48, 1.26, -0.4, 1.8, 3.3], "RPBE": [0.85, 1.67, -4.7, -1.8, 0.2], "bonds_at_the_saddle": "C–C 2.15 Å", "log10_prefactor": 12.8}, {"step": "CHCHCHCHCHC* → CHCHCCHCHC* + H*", "rev-vdW-DF2": [-0.63, 0.7, 7.0, 8.1, 8.9], "r²SCAN+rVV10": [-0.63, 0.85, 5.5, 6.8, 7.8], "optB88-vdW": [-0.6, 0.71, 7.0, 8.1, 8.9], "RPBE": [-0.31, 0.79, 6.1, 7.4, 8.3], "bonds_at_the_saddle": "C–H 1.57 Å", "log10_prefactor": 14.3}, {"step": "CHCHCCHCHC* → CCHCHCCHC* + H*", "rev-vdW-DF2": [0.5, 0.89, 5.7, 7.1, 8.2], "r²SCAN+rVV10": [0.45, 0.9, 5.6, 7.1, 8.1], "optB88-vdW": [0.47, 0.9, 5.6, 7.0, 8.1], "RPBE": [0.35, 0.75, 7.2, 8.4, 9.2], "bonds_at_the_saddle": "C–H 1.59 Å", "log10_prefactor": 15.0}, {"step": "CCHCHCCHC* → CCHCHC* + CHC*", "rev-vdW-DF2": [0.37, 1.13, 1.1, 3.1, 4.5], "r²SCAN+rVV10": [0.36, 1.37, -1.5, 1.0, 2.7], "optB88-vdW": [0.41, 1.26, -0.3, 1.9, 3.5], "RPBE": [0.43, 1.43, -2.1, 0.4, 2.2], "bonds_at_the_saddle": "C–C 2.11 Å", "log10_prefactor": 13.0}, {"step": "CCHCHC* → CHCHC* + C*", "rev-vdW-DF2": [-0.46, 1.37, -1.1, 1.4, 3.2], "r²SCAN+rVV10": [-0.46, 1.48, -2.2, 0.5, 2.4], "optB88-vdW": [-0.51, 1.33, -0.6, 1.8, 3.5], "RPBE": [-0.29, 1.39, -1.3, 1.2, 3.0], "bonds_at_the_saddle": "C–C 2.14 Å", "log10_prefactor": 13.5}, {"step": "CHCHC* → CHCC* + H*", "rev-vdW-DF2": [0.44, 1.53, -1.4, 1.2, 3.0], "r²SCAN+rVV10": [0.39, 1.6, -2.2, 0.5, 2.4], "optB88-vdW": [0.44, 1.59, -2.0, 0.7, 2.6], "RPBE": [0.52, 1.63, -2.5, 0.3, 2.2], "bonds_at_the_saddle": "C–H 1.34 Å", "log10_prefactor": 14.6}, {"step": "CHC* + H* → C2H2*", "rev-vdW-DF2": [-0.1, 0.41, 8.8, 9.5, 10.0], "r²SCAN+rVV10": [-0.15, 0.45, 8.3, 9.1, 9.7], "optB88-vdW": [-0.12, 0.44, 8.4, 9.2, 9.7], "RPBE": [-0.25, 0.41, 8.7, 9.5, 10.0], "bonds_at_the_saddle": "C–H 1.56 Å", "log10_prefactor": 13.1}, {"step": "C2H2* → C2H2(g)", "rev-vdW-DF2": [2.42, 2.42, -7.8, -3.4, -0.4], "r²SCAN+rVV10": [2.62, 2.62, -9.9, -5.2, -1.9], "optB88-vdW": [2.34, 2.34, -6.9, -2.7, 0.2], "RPBE": [1.76, 1.76, -0.8, 2.3, 4.5], "log10_prefactor": 17.8}, {"step": "2 H* → H2*", "times": "3/2", "note": "Its top is the highest of several saddles.", "rev-vdW-DF2": [0.77, 0.95, 3.6, 5.5, 6.8], "r²SCAN+rVV10": [0.99, 1.16, 1.5, 3.7, 5.3], "optB88-vdW": [0.72, 0.92, 4.0, 5.9, 7.1], "RPBE": [0.57, 0.84, 4.9, 6.5, 7.7], "bonds_at_the_saddle": "H–H 0.77 Å", "log10_prefactor": 13.9}, {"step": "H2* → H2(g)", "times": "3/2", "rev-vdW-DF2": [0.05, 0.05, 11.1, 11.0, 11.0], "r²SCAN+rVV10": [0.04, 0.04, 11.2, 11.1, 11.0], "optB88-vdW": [0.06, 0.06, 11.0, 10.9, 10.9], "RPBE": [-0.01, 0.0, 11.7, 11.5, 11.4], "log10_prefactor": 11.5}, {"step": "Ti* → Ti(s)", "reaction_energy_eV": {"rev-vdW-DF2": 0.47, "r²SCAN+rVV10": 0.6, "optB88-vdW": 0.43, "RPBE": 0.49}}, {"step": "1/2 Ti(s) + Si* → 1/2 TiSi2(s)", "times": "2", "reaction_energy_eV": {"rev-vdW-DF2": -0.81, "r²SCAN+rVV10": -0.82, "optB88-vdW": -0.71, "RPBE": -0.78}}]}, {"dose": "SiH3CH3", "sum": "2 SiH3CH3(g) + CHCC* + C* → 3 C2H2(g) + 7/2 H2(g) + 2 Si*", "steps": [{"step": "SiH3CH3(g) → SiH3CH3*", "times": "2", "rev-vdW-DF2": [-0.33, 0.0, 5.1, 5.0, 4.9], "r²SCAN+rVV10": [-0.33, 0.0, 5.1, 5.0, 4.9], "optB88-vdW": [-0.35, 0.0, 5.1, 5.0, 5.0], "RPBE": [0.3, 0.3, -1.1, -0.4, 0.2]}, {"step": "SiH3CH3* → SiH2CH3* + H*", "times": "2", "note": "Its top is the highest of several saddles.", "rev-vdW-DF2": [-1.14, 0.06, 11.8, 11.8, 11.8], "r²SCAN+rVV10": [-1.33, 0.0, 12.8, 12.6, 12.5], "optB88-vdW": [-1.06, 0.17, 10.6, 10.8, 10.9], "RPBE": [-1.01, 0.19, 10.4, 10.6, 10.8], "bonds_at_the_saddle": "Si–H 1.90 Å", "log10_prefactor": 12.3}, {"step": "SiH2CH3* → SiHCH3* + H*", "times": "2", "rev-vdW-DF2": [-0.07, 0.38, 9.5, 10.1, 10.5], "r²SCAN+rVV10": [-0.2, 0.41, 9.1, 9.8, 10.2], "optB88-vdW": [0.02, 0.47, 8.5, 9.2, 9.8], "RPBE": [-0.02, 0.46, 8.7, 9.4, 9.9], "bonds_at_the_saddle": "Si–H 1.83 Å", "log10_prefactor": 13.4}, {"step": "SiHCH3* → SiCH3* + H*", "times": "2", "rev-vdW-DF2": [-0.45, 0.24, 11.6, 12.0, 12.3], "r²SCAN+rVV10": [-0.46, 0.37, 10.2, 10.9, 11.3], "optB88-vdW": [-0.38, 0.32, 10.7, 11.3, 11.6], "RPBE": [-0.47, 0.24, 11.7, 12.0, 12.3], "bonds_at_the_saddle": "Si–H 2.17 Å", "log10_prefactor": 14.1}, {"step": "CHCC* → C2* + CH*", "rev-vdW-DF2": [0.15, 1.49, -2.3, 0.4, 2.2], "r²SCAN+rVV10": [0.05, 1.68, -4.3, -1.3, 0.8], "optB88-vdW": [0.21, 1.51, -2.5, 0.2, 2.1], "RPBE": [0.09, 1.6, -3.4, -0.6, 1.4], "bonds_at_the_saddle": "C–C 2.12 Å", "log10_prefactor": 13.5}, {"step": "SiCH3* → CH3* + Si*", "times": "2", "rev-vdW-DF2": [0.03, 1.55, -3.1, -0.3, 1.7], "r²SCAN+rVV10": [-0.02, 1.71, -4.7, -1.6, 0.6], "optB88-vdW": [-0.01, 1.57, -3.4, -0.5, 1.6], "RPBE": [0.24, 1.6, -3.6, -0.7, 1.4], "bonds_at_the_saddle": "C–Si 2.29 Å", "log10_prefactor": 13.4}, {"step": "C2* → 2 C*", "rev-vdW-DF2": [-0.84, 0.88, 4.4, 6.0, 7.1], "r²SCAN+rVV10": [-0.97, 0.98, 3.3, 5.1, 6.4], "optB88-vdW": [-0.97, 0.83, 4.9, 6.4, 7.5], "RPBE": [-0.67, 1.02, 2.9, 4.7, 6.0], "bonds_at_the_saddle": "C–C 1.94 Å", "log10_prefactor": 13.7}, {"step": "CH3* → CH2* + H*", "times": "2", "rev-vdW-DF2": [0.42, 0.92, 4.4, 5.9, 6.9], "r²SCAN+rVV10": [0.42, 1.0, 3.5, 5.1, 6.3], "optB88-vdW": [0.41, 0.94, 4.1, 5.7, 6.7], "RPBE": [0.51, 1.01, 3.4, 5.1, 6.2], "bonds_at_the_saddle": "C–H 1.79 Å", "log10_prefactor": 13.9}, {"step": "CH2* → CH* + H*", "times": "2", "rev-vdW-DF2": [-0.33, 0.75, 6.2, 7.3, 8.2], "r²SCAN+rVV10": [-0.45, 0.84, 5.2, 6.6, 7.5], "optB88-vdW": [-0.29, 0.82, 5.4, 6.8, 7.7], "RPBE": [-0.23, 0.87, 4.9, 6.3, 7.3], "bonds_at_the_saddle": "C–H 1.64 Å", "log10_prefactor": 14.0}, {"step": "CH* + C* → CHC*", "times": "3", "rev-vdW-DF2": [0.67, 1.46, -2.6, 0.1, 2.0], "r²SCAN+rVV10": [0.9, 1.62, -4.4, -1.4, 0.7], "optB88-vdW": [0.71, 1.52, -3.3, -0.5, 1.5], "RPBE": [0.62, 1.4, -2.0, 0.6, 2.4], "bonds_at_the_saddle": "C–C 1.98 Å", "log10_prefactor": 12.9}, {"step": "CHC* + H* → C2H2*", "times": "3", "values": "as above"}, {"step": "C2H2* → C2H2(g)", "times": "3", "values": "as above"}, {"step": "2 H* → H2*", "times": "7/2", "values": "as above"}, {"step": "H2* → H2(g)", "times": "7/2", "values": "as above"}]}]}, "competing_reactions": {"fastest_steps_of_each_reactant_and_ligand": {"Ti(C6H6)2*": [{"step": "Ti(C6H6)2* → Ti(C6H6)* + C6H6*", "values": "as above"}, {"step": "Ti(C6H6)2* → Ti(C6H6)2(g)", "rev-vdW-DF2": [0.89, 0.89, 8.4, 9.8, 10.8], "r²SCAN+rVV10": [0.98, 0.98, 7.4, 9.0, 10.1], "optB88-vdW": [1.01, 1.01, 7.1, 8.7, 9.9], "RPBE": [-0.12, 0.0, 13.0, 13.1, 13.1], "log10_prefactor": 17.6}, {"step": "Ti(C6H6)2* → Ti(cyclo[CCHCHCHCHCH])(C6H6)* + H*", "rev-vdW-DF2": [-1.4, 0.46, 8.1, 8.7, 9.2], "r²SCAN+rVV10": [-1.56, 0.45, 8.1, 8.7, 9.2], "optB88-vdW": [-1.35, 0.55, 7.0, 7.8, 8.4], "RPBE": [-0.73, 1.11, 1.1, 3.0, 4.3], "bonds_at_the_saddle": "C–H 1.70 Å", "log10_prefactor": 12.7}], "SiH3CH3*": [{"step": "SiH3CH3* → SiH3CH3(g)", "rev-vdW-DF2": [0.33, 0.33, 12.5, 12.9, 13.1], "r²SCAN+rVV10": [0.33, 0.33, 12.5, 13.0, 13.1], "optB88-vdW": [0.35, 0.35, 12.3, 12.8, 13.1], "RPBE": [-0.3, 0.0, 13.0, 13.1, 13.1], "log10_prefactor": 15.8}, {"step": "SiH3CH3* → SiH2CH3* + H*", "values": "as above"}, {"step": "SiH3CH3* → SiH3* + CH3*", "rev-vdW-DF2": [-1.11, -3.2, -0.6, 1.2], "r²SCAN+rVV10": [-1.31, 1.51, -3.8, -1.1, 0.8], "optB88-vdW": [-1.02, 1.56, -4.3, -1.5, 0.5], "RPBE": [-0.85, 1.64, -5.2, -2.2, -0.2], "bonds_at_the_saddle": "C–Si 2.29 Å", "log10_prefactor": 12.2}], "C6H6*": [{"step": "C6H6* → C6H6(g)", "values": "as above"}, {"step": "C6H6* → cyclo[CCHCHCHCHCH]* + H*", "rev-vdW-DF2": [-0.36, 1.11, 1.9, 3.7, 5.0], "r²SCAN+rVV10": [-0.51, 1.12, 1.8, 3.6, 4.9], "optB88-vdW": [-0.28, 1.25, 0.4, 2.5, 3.9], "RPBE": [-0.01, 1.47, -1.9, 0.6, 2.3], "bonds_at_the_saddle": "C–H 1.54 Å", "log10_prefactor": 13.5}]}, "the_precursor_alone": {"about": "One dose and purge of the precursor on the clean face at 400 °C, in rev-vdW-DF2's simulation.", "gases_given_off_less_taken_up_per_nm2": {"Ti(C6H6)2(g)": -2.8, "C6H6(g)": 2.8, "H2(g)": 0.84}, "left_on_each_nm2": {"Si*": 3.8, "Ti(C6H6)*": 1.5, "Ti(cyclo[CCHCHCHCHCH])*": 1.2, "C*": 0.17, "CHCC*": 0.15}, "one_of_its_routes": "Ti(C6H6)2(g) → Ti(C6H6)* + C6H6(g)", "steps": [{"step": "Ti(C6H6)2(g) → Ti(C6H6)2*", "values": "as above"}, {"step": "Ti(C6H6)2* → Ti(C6H6)* + C6H6*", "values": "as above"}, {"step": "C6H6* → C6H6(g)", "values": "as above"}]}, "by_thermodynamics": {"about": "Each reactant's most favourable overall reaction by itself or with the film, whatever its rate, among the calculated solids and this network's gases, by rev-vdW-DF2's free energy at 300 °C.", "Ti(C6H6)2": {"reaction": "11/3 TiSi2(s) + Ti(C6H6)2(g) → 22/3 SiC(s) + 14/3 TiC(s) + 6 H2(g)", "electronic energy, and free energy at 200, 300 and 400 °C with each gas at 1 bar, in eV": {"rev-vdW-DF2": [-7.34, -10.82, -11.26, -11.71], "r²SCAN+rVV10": [-8.46, -11.94, -12.38, -12.83], "optB88-vdW": [-8.57, -12.06, -12.5, -12.94], "RPBE": [-3.39, -6.87, -7.31, -7.76]}, "agreement": "The functionals agree on the sign at 300 °C, where they differ by up to 5.19 eV, or 48% of its mean size."}, "SiH3CH3": {"reaction": "SiH3CH3(g) → SiC(s) + 3 H2(g)", "electronic energy, and free energy at 200, 300 and 400 °C with each gas at 1 bar, in eV": {"rev-vdW-DF2": [-0.01, -1.2, -1.38, -1.57], "r²SCAN+rVV10": [0.08, -1.11, -1.29, -1.48], "optB88-vdW": [0.03, -1.17, -1.35, -1.53], "RPBE": [0.6, -0.59, -0.77, -0.96]}, "agreement": "The functionals agree on the sign at 300 °C, where they differ by up to 0.61 eV, or 51% of its mean size."}}, "decomposition_in_the_gas": {"method": "Single points in Gaussian bases in our DFT code, on PBE0-D3(BJ) structures, for the single steps that a search with the learned potential OrbMol-v2 found likeliest. Saddles have transition-state theory's rates, and bonds that break without one a ceiling, from rejoining at every collision. The rates are for 10 Pa of the vapour in 100 Pa of N2, and are forward ones alone, so less is lost where the products rejoin. Surfaces, chains and routes of several steps aren't counted, and can be far faster. Against 5 measured rates of silanes' and aluminium alkyls' eliminations at high pressure, the rates were off by a mean factor of 18.1 in ωB97M-V, 19.8 in PBE0-D3(BJ) and 86.0 in r²SCAN-D4. As free-energy barriers, in ωB97M-V, 8 differences between them of over 0.2 eV (0.68 on average) were 29% off, and 100% had the right sign. So ωB97M-V missed our pass mark (tenfold, with differences under 50% off and 85% right in sign). No transition metal's rate was checked, nor the slowing at low pressure. These rates aren't in the simulation.", "Ti(C6H6)2": {"fastest_at_400_°C": "Ti(C6H6)2 → Ti(C6H6) + C6H6", "doubts": ["Some of these results are doubtful; see the notes after them."], "log10 of a ceiling on the calculated channels' forward rate per second at 200, 300 and 400 °C": {"ωB97M-V": [-10.7, -5.3, -1.5], "PBE0-D3(BJ)": [-13.1, -7.3, -3.2], "r²SCAN-D4": [-14.2, -8.2, -4.0], "ωB97M(2)": [-18.5, -11.7, -7.0], "CCSD(T)": [-18.9, -12.1, -7.3]}, "notes_on_the_results": {"doubts": ["The fastest channel, Ti(C6H6)2 → Ti(C6H6) + C6H6, needs a change of spin, so its real rate may be lower by many powers of ten.", "ωB97M-V's energy of Ti(C6H6)2 → Ti(C6H6) + C6H6 is 75 kJ/mol below CCSD(T)'s 360 (both electronic), so the main value is unsure.", "The energy of Ti(C6H6)2 → Ti(C6H6) + C6H6 by ωB97M(2) lies 39 kJ/mol outside the other functionals' 286 to 318 (all electronic). Either side may be wrong."]}}, "SiH3CH3": {"fastest_at_400_°C": "SiH3CH3 → SiHCH3 + H2", "doubts": ["This molecule is one of the check's. At 915 °C and high pressure, ωB97M-V's rate for single molecules is 1.8 times too slow."], "log10 of the calculated channels' forward rate per second at 200, 300 and 400 °C": {"ωB97M-V": [-14.1, -9.2, -5.7], "PBE0-D3(BJ)": [-12.9, -8.2, -4.9], "r²SCAN-D4": [-12.6, -7.9, -4.7], "ωB97M(2)": [-15.1, -10.0, -6.4], "CCSD(T)": [-14.6, -9.5, -6.0]}}}}, "simulated_growth": {"about": "Simulated every 25 °C. Growth is the metal's atoms a nm² in the last cycle, and counts from 0.15. It's unlimited, as in chemical vapour deposition, if it's over 30 or if a dose of the precursor by itself still deposits over a quarter as much after 200 to 1,900 s of it, on the shared steps, which lack any traps or routes that this cycle's add. That deposit may then still be changing, by tenfold or more. What one reactant deposits otherwise is named at about that share, and etching is a net loss of the metal. Such rates assume an endless supply of gas. Self-limited growth needn't be saturated, since the cycle may clear the residues that stop a reactant by itself. A window is where growth is self-limited, the metal's share of the deposit is within 9 at.% of the film's, the precursor doesn't go on depositing with its residues, and no foreign solid is named. One is named only if it's favoured at the end of every dose (in unlimited growth, of the precursor's), among the elements and the incomplete set of compounds, nearly all binary, that were calculated. The face also has to hold over one atom a nm² of each of its foreign elements, even if only in whole ligands, so a solid may be favoured within a window too. Of several, the one that gains most for each of its atoms is named, though another may be more stable. All four functionals put every checked deposition from a halide, a carbonyl or RuO4 too far uphill, by about half of its enthalpy's mean size, so a lack of growth, or etching, may be false even where they agree.", "doubt": "Any metal from the precursor by itself grows at this compound face's rates, though it would soon cover the face, so such growth may be false. The precursor's carbon has no sink in the model's main runs, so any that stays shuts the face, and limits the growth by assumption. A lack of deposition by the precursor alone, or a window's upper end, is therefore no sign that it's stable. In the other limit, if its carbon can also become graphite with no barrier, which may be too easy, the precursor alone first goes on depositing at 400 °C in rev-vdW-DF2. Only bare C atoms and chains become graphite, so any other fragments can jam the face, and delay that by over 100 K. ", "rev-vdW-DF2": {"outcomes": {"50 to 75 °C": "no growth of TiSi2, with solid SiC favoured", "100 to 375 °C": "no growth of TiSi2, with solid C favoured", "400 to 450 °C": "no growth of TiSi2, with solid SiC favoured", "475 to 550 °C": "no growth of TiSi2, with solid C favoured", "575 to 600 °C": "self-limited growth, with solid C favoured", "625 to 650 °C": "self-limited growth, with solid C favoured; the precursor by itself deposits more if its residues can form TiC"}, "°C": [100, 150, 200, 250, 300, 350, 400], "Ti in a cycle": [0, 0, 0, 0, 0, 0.0071, 0], "Si in a cycle": [0, 0, 0, 0, 0, 0.014, 0], "Ti from the precursor alone, with no sink for its carbon": [0, 0, 0, 0, 0, 0.013, 0.015], "Ti from the precursor alone, if its residues can form solids, and its carbon graphite, with no barrier": [0, 0, 0, 0, 0, 0.014, 0.26], "still_changing_in_the_last_cycle": "350 °C", "C left in broken ligands by its first dose": [0.045, 0.071, 0.1, 0.14, 0.22, 1.0, 7.7], "at_400_°C_where_the_cycles_give_no_growth": {"left_on_each_nm2": {"Si*": 15, "CHCC*": 4.8, "C2*": 0.57, "CCHCHC*": 0.071}, "most_limiting_step": "C2H2* → C2H2(g), in the dose and purge of SiH3CH3. Its barrier on the bare face is 2.42 eV. Made ten times faster both ways, it raises the growth a few cycles later from 0.00027 to 0.0014, the most of 15 tried that pile up no residue. Over the last 20 of 200 more cycles the mean growth is 0.0093 with that haste, and 0.00022 without."}}, "r²SCAN+rVV10": {"outcomes": {"50 to 75 °C": "no growth of TiSi2", "100 to 350 °C": "no growth of TiSi2, with solid SiC favoured", "375 °C": "no growth of TiSi2, with solid C favoured", "400 to 525 °C": "no growth of TiSi2, with solid SiC favoured", "550 to 575 °C": "no growth of TiSi2, with solid C favoured", "600 to 650 °C": "self-limited growth, with solid C favoured"}, "°C": [100, 150, 200, 250, 300, 350, 400], "Ti in a cycle": [0, 0, 0, 0, 0, 0.0059, 0], "Si in a cycle": [0, 0, 0, 0, 0, 0.012, 0], "Ti from the precursor alone, with no sink for its carbon": [0, 0, 0, 0, 0, 0, 0.022], "Ti from the precursor alone, if its residues can form solids, and its carbon graphite, with no barrier": [0, 0, 0, 0, 0, 0, 0.046], "still_changing_in_the_last_cycle": "375 to 400 °C", "C left in broken ligands by its first dose": [0, 0.0061, 0.01, 0.028, 0.048, 0.18, 1.8], "at_400_°C_where_the_cycles_give_no_growth": {"left_on_each_nm2": {"Si*": 7.5, "SiCH3*": 3.3, "CHCC*": 3.2, "CCHCHC*": 2.0}}}, "optB88-vdW": {"outcomes": {"50 °C": "no growth of TiSi2", "75 to 125 °C": "no growth of TiSi2, with solid SiC favoured", "150 to 275 °C": "no growth of TiSi2, with solid C favoured", "300 °C": "no growth of TiSi2, with solid SiC favoured", "325 to 375 °C": "no growth of TiSi2, with solid C favoured", "400 to 425 °C": "no growth of TiSi2, with solid SiC favoured", "450 to 500 °C": "no growth of TiSi2, with solid C favoured", "525 to 650 °C": "self-limited growth, with solid C favoured; the precursor by itself deposits more if its residues can form TiC"}, "°C": [100, 150, 200, 250, 300, 350, 400], "Ti in a cycle": [0, 0, 0, 0, 0.0059, 0, 0.0073], "Si in a cycle": [0, 0, 0, 0, 0.012, 0, 0.015], "Ti from the precursor alone, with no sink for its carbon": [0, 0, 0, 0, 0, 0.021, 0], "Ti from the precursor alone, if its residues can form solids, and its carbon graphite, with no barrier": [0, 0, 0, 0, 0, 0.066, 0.96], "still_changing_in_the_last_cycle": "325 °C", "C left in broken ligands by its first dose": [0, 0, 0, 0.015, 0.031, 0.2, 2.0], "at_400_°C_where_the_cycles_give_no_growth": {"left_on_each_nm2": {"Si*": 15, "CHCC*": 5.0, "C2*": 0.15, "CCHCHC*": 0.083}, "most_limiting_step": "C2H2* → C2H2(g), in the dose and purge of SiH3CH3. Its barrier on the bare face is 2.34 eV. Made ten times faster both ways, it raises the growth a few cycles later from 0.0073 to 0.036, the most of 17 tried that pile up no residue. Over the last 20 of 200 more cycles the mean growth is 0.037 with that haste, and 0.0073 without."}}, "RPBE": {"outcomes": {"50 to 325 °C": "no growth of TiSi2", "350 to 375 °C": "no growth of TiSi2, with solid TiC favoured", "400 °C": "no growth of TiSi2, with solid SiC favoured", "425 to 650 °C": "no growth of TiSi2, with solid C favoured"}, "°C": [100, 150, 200, 250, 300, 350, 400], "Ti in a cycle": [0, 0, 0, 0, 0, 0, 0], "Si in a cycle": [0, 0, 0, 0, 0.0052, 0.014, 0.024], "Ti from the precursor alone, with no sink for its carbon": [0, 0, 0, 0, 0, 0, 0], "Ti from the precursor alone, if its residues can form solids, and its carbon graphite, with no barrier": [0, 0, 0, 0, 0, 0, 0], "still_changing_in_the_last_cycle": "400 to 425 and 550 °C", "C left in broken ligands by its first dose": [0, 0, 0, 0, 0, 0, 0], "at_400_°C_where_the_cycles_give_no_growth": {"left_on_each_nm2": {"Si*": 3.8, "C*": 3.2}, "most_limiting_step": "The face is still slowly filling with C, of which the doses remove less than they bring."}}, "rev-vdW-DF2, if every adsorbate crowds every other": {"50 to 100 °C": "no growth of TiSi2, with solid SiC favoured", "125 to 375 °C": "no growth of TiSi2, with solid C favoured", "400 to 525 °C": "no growth of TiSi2", "550 °C": "no growth of TiSi2; the precursor by itself deposits more if its residues can form TiC", "575 to 650 °C": "no growth of TiSi2"}}, "one_simulated_cycle": {"about": "Cycle 11 of rev-vdW-DF2's simulation at 575 °C, on each nm². Only the largest amounts are given.", "doses": [{"dose": "Ti(C6H6)2", "gases_given_off_less_taken_up": {"C2H2(g)": 0.22, "C6H6(g)": 0.19, "Ti(C6H6)2(g)": -0.18, "H2(g)": 0.12}, "left_after_its_purge": {"Si*": 14, "C2*": 3.2, "CHCC*": 2.8, "C*": 0.26}, "change_in_solids": {"TiSi2(s)": 0.18}}, {"dose": "SiH3CH3", "gases_given_off_less_taken_up": {"H2(g)": 0.78, "C2H2(g)": 0.47, "SiH3CH3(g)": -0.36}, "left_after_its_purge": {"Si*": 15, "C2*": 3.4, "CHCC*": 2.4, "C*": 0.36}, "change_in_solids": {}}]}, "simulated_window_up_to_400_°C": {"rev-vdW-DF2": "none", "r²SCAN+rVV10": "none", "optB88-vdW": "none", "RPBE": "none", "agreement": "No functional has one.", "rev-vdW-DF2, if every adsorbate crowds every other": "none"}}